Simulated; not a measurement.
{"formula": "ScIn(BO3)2", "space_group": "R-3", "property": "band gap", "method": {"name": "HSE06, without phonons or spin–orbit coupling, but for the values that name the coupling", "program": "dft"}, "notes": ["Coordinates of k are in the reciprocal axes of the conventional cell."], "structure": {"cell": {"a": 4.804, "c": 15.387}, "sites": [["Sc", "3a", 0, 0, 0], ["In", "3b", 0, 0, 0.5], ["B", "6c", 0, 0, 0.2503], ["O", "18f", 0.0084, 0.2907, 0.7493]], "relaxed_in": "r²SCAN", "starting_structure": "a calculated one, made by putting other elements into a structure from the Materials Project or the Crystallography Open Database and relaxing it with the learned potential PET-OMat"}, "values": {"band_gap_eV": 5.98, "gap_type": "indirect", "valence_top_at": "zone-boundary point k = (0.5, 0, 0.5)", "conduction_bottom_at": "Γ", "least_direct_gap_eV": 6.28, "least_direct_gap_at": "Γ", "band_gap_with_spin_orbit_eV": 5.99}, "ground_state": {"method": "r²SCAN", "program": "dft", "energy_above_hull_meV_per_atom": 0, "band_gap_eV": 4.83, "magnetic_order": "none"}, "notes_on_the_results": {"notes": ["The gap with spin–orbit coupling is HSE06's, plus the 0.01 eV that the coupling adds to the gap in r²SCAN on this structure."], "on_the_method": {"known_error": "In our tests on crystals other than halides to which it gave 4 to 6 eV, HSE06 missed 14 measured band gaps by 0.4 eV on average, nearly always too narrow, and 28 edges of absorption by as much, either way."}}, "run_times": {"this_property": ["HSE06 single point with band energies (10 atoms, 4×4×4 k-mesh, bands at 1 k-point): 11 s on 16 vCPUs (AMD EPYC).", "r²SCAN+SOC single point with band energies (10 atoms, 100 k-points, with a search for the band edges over many further k-points): 6 s on 16 vCPUs (AMD EPYC).", "Together these used 4.5 vCPU-minutes.", "Of these, the runs added for a study of the band edges with spin–orbit coupling (methods run: r²SCAN+SOC) used 96 vCPU-seconds.", "A calculation may also rest on runs that weren't added for it."]}}